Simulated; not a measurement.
{"formula": "Sr3AlP3", "space_group": "Cmce", "property": "point defect", "of": {"defect": "interstitial H"}, "method": {"name": "r²SCAN+rVV10 supercell at one k-point, searched from several starting structures in PBEsol, corrected for its size, and set against HSE06's band edges", "program": "VASP 6.6.1, with our DFT code for the band edges and the permittivity, and pydefect 0.10.1 for the correction", "known_error": "Hydrogen's levels were 0.07 eV from measured ones on average in eight semiconductors; formation energies were 0.5 eV off for Schottky and Frenkel pairs, nearly all in halides, and a like calculation of neutral oxygen vacancies was 0.8 eV off."}, "notes": ["Charges from +1 to −1 were calculated, in a supercell of 56 atoms whose images lie 9.9 Å apart. There, at one mean-value k-point, away from Γ, VASP relaxed twelve defect structures with PBEsol, and then, with r²SCAN+rVV10, the best at each charge that the defect held. A relaxation stops, often at its first step in the second functional, once it is predicted to gain under 4 meV more in the first or 8 meV in the second, and that gain is counted. One that runs out of steps may have up to 50 meV left. The size correction (after Kumagai and Oba) uses a static permittivity of 14.5 to 16.3 by axis.", "Only its likeliest places were calculated, so a lower one may have been missed. Only the nearest neighbours are listed, so longer bonds may be left out.", "The remaining notes are on the crystal's structure and ground state.", "The gap in r²SCAN+rVV10 is typically 20 to 30% too narrow, by our tests."], "caution": "Some of these results are doubtful; see the notes after them.", "values": {"host_band_gap_eV": 1.79, "stable_charges": [1, -1], "transition_levels": [{"charges": "+1/-1", "above_valence_band_eV": 1.37, "below_conduction_band_eV": 0.42}], "formation_energy_with_fermi_level_at_valence_band_top_eV": {"+1": -0.04, "-1": 2.7}, "formation_energy_with_fermi_level_in_mid_gap_eV": 0.85, "growth_for_these_energies": {"favours_the_defect": "most", "chemical_potentials_from_elements_at_0_K_eV": {"H": -0.71}, "in_equilibrium_with": ["H₂ gas at 1000 K and 1 bar"]}}, "structure": {"cell": {"a": 18.642, "b": 6.435, "c": 12.372}, "sites": [["Sr", "8f", 0, 0.1688, 0.1529], ["Sr", "16g", 0.1772, 0.1848, 0.8684], ["Al", "8d", 0.4159, 0, 0], ["P", "8f", 0, 0.2075, 0.4003], ["P", "16g", 0.1576, 0.2004, 0.6189]], "relaxed_in": "r²SCAN+rVV10", "starting_structure": "a calculated one from the Alexandria database"}, "ground_state": {"method": "r²SCAN+rVV10", "program": "our DFT code", "energy_above_hull_meV_per_atom": 0, "magnetic_order": "none"}, "notes_on_the_results": {"notes": ["Aligned by the mean electrostatic potential, HSE06's valence-band top lies 0.29 eV below r²SCAN+rVV10's, and its conduction-band bottom 0.12 eV above r²SCAN+rVV10's, whose gap is 1.39 eV with the supercell's settings. Unless it is said below, a deep level stays put while those edges move, so its depth changes by that edge's shift.", "The level (+1/−1) takes more than one electron at once (negative U), and there the charge 0 lies 0.37 eV higher with its electron self-trapped (and its self-interaction taken out).", "At a charge of +1, it has 1 P at 1.45 Å. At a charge of −1, it has 4 Sr at 2.44 to 2.49 Å and 4 P at 2.90 to 2.97 Å.", "These further numbers aren't settled. The distortion that traps the electron costs 0.50 eV, so that its light would peak at 1.24 eV.", "With the Fermi level at the valence-band top, the formation energy is 1.70 eV at a charge of 0. By these runs that charge is never stable.", "H₂ is taken as no richer than at 1000 K and 1 bar, and all else is at 0 K. With the Fermi level less than 0.04 eV above the valence-band top its energy is below zero, so it would form until it had pushed the Fermi level back.", "The remaining notes are on the crystal's structure and ground state.", "Learned potentials relaxed some other structures of this formula and put them higher, and DFT didn't calculate them, so one may still be lower."]}, "run_times": {"this_property": ["Our DFT code, r²SCAN single point (28 atoms, 12 k-points): 15 s on 4 vCPUs (AMD EPYC).", "Our DFT code, r²SCAN single point (28 atoms, 48 k-points): 19 s on 16 vCPUs (AMD EPYC).", "Our DFT code, r²SCAN single point with band energies (28 atoms, 12 k-points, bands at 31 k-points): 17 s on 16 vCPUs (AMD EPYC).", "Our DFT code, r²SCAN single point with band energies (28 atoms, 12 k-points, bands at 4 k-points): 19 s on 4 vCPUs (AMD EPYC).", "Our DFT code, HSE06 single point (28 atoms, 12 k-points): 90 s on 32 vCPUs (AMD EPYC).", "Our DFT code, r²SCAN single point with band energies (28 atoms, 45 k-points, bands at 4 k-points): 10 s on 16 vCPUs (AMD EPYC).", "Our DFT code, r²SCAN DFPT Γ-point phonons, permittivity and Born charges with their ground state (28 atoms, 45 k-points, further k-points of its own for the field's response): 3.6 min on 16 vCPUs (AMD EPYC).", "pydefect, finite-size charge corrections, 18 runs: 3 to 7 s each on 4 vCPUs (AMD EPYC), summing to 69 s.", "Its runs, timed or not, include those on the perfect crystal, and any on an element, but not those behind its hull of competing phases."]}}